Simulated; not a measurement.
{"formula": "Sc6Pd5Al", "space_group": "Cmmm", "property": "electric field gradients and quadrupole couplings", "method": {"name": "r²SCAN", "program": "our DFT code", "known_error": "In our tests on 74 crystals, 83 quadrupole couplings of various elements lay typically 10% from the measured ones, and within 25% four times in five, though small ones can be far off."}, "notes": ["The gradients are for atoms at rest. Vzz is the tensor's principal value of largest size. A coupling is the size of eQVzz/h, for the isotope's tabulated quadrupole moment Q (Stone, IAEA, INDC(NDS)-0833, 2021). A site's number counts its element's sites in the structure's order."], "caution": "Some of these results are doubtful; see the notes after them.", "structure": {"cell": {"a": 4.664, "b": 14.142, "c": 6.621}, "sites": [["Sc", "4k", 0, 0, 0.2388], ["Sc", "8n", 0, 0.3298, 0.251], ["Pd", "2b", 0.5, 0, 0], ["Pd", "4i", 0, 0.1705, 0], ["Pd", "4j", 0, 0.1479, 0.5], ["Al", "2c", 0.5, 0, 0.5]], "relaxed_in": "r²SCAN", "starting_structure": "a calculated one from the Alexandria database"}, "values": {"sites": {"Sc1": {"Vzz_1e21_V_per_m2": 0.6, "asymmetry": 0.83, "isotope": "45Sc", "quadrupole_coupling_size_MHz": 3.21, "highest_NQR_line_MHz": 0.638}, "Sc2": {"Vzz_1e21_V_per_m2": 1.13, "asymmetry": 0.68, "isotope": "45Sc", "quadrupole_coupling_size_MHz": 6.03, "highest_NQR_line_MHz": 1.23}, "Pd1": {"Vzz_1e21_V_per_m2": 4.8, "asymmetry": 0.66, "isotope": "105Pd", "quadrupole_coupling_size_MHz": 76.7, "highest_NQR_line_MHz": 21.4}, "Pd2": {"Vzz_1e21_V_per_m2": null}, "Pd3": {"Vzz_1e21_V_per_m2": -4.26, "asymmetry": 0.61, "isotope": "105Pd", "quadrupole_coupling_size_MHz": 67.9, "highest_NQR_line_MHz": 19.2}, "Al": {"Vzz_1e21_V_per_m2": -0.83, "asymmetry": 0.63, "Vzz_axis": "along b", "isotope": "27Al", "quadrupole_coupling_size_MHz": 2.94, "highest_NQR_line_MHz": 0.828}}}, "ground_state": {"method": "r²SCAN", "program": "our DFT code", "energy_above_hull_meV_per_atom": 16, "magnetic_order": "none"}, "notes_on_the_results": {"notes": ["In 10²¹ V/m², Vzz comes out as −1.16 (asymmetry 0.67) at Pd2. That isn't given as a value, since it changes much with the k-points.", "By Löwdin's projections, Al's p orbital along the axis of Vzz holds 1.00 electrons, and the two across it 0.93 each on average. These counts move charge from anions to cations, so they compare only between sites with like neighbours, and to about 0.03 electron. In our tests an imbalance of under 0.2 electron followed the gradient poorly.", "The gradient at Pd1 and Pd3 is what is left of large parts that cancel. In our repeats of gradients over 0.3 × 10²¹ V/m² that passed our other checks, our DFT code's and VASP's sizes differed by over a quarter at 3 of 36 sites of Pd and 12 of 55 of Pt.", "At Sc1, Sc2, Pd1 and Pd3, a coarser mesh of k-points may change the gradient by up to a quarter, or by 0.04 × 10²¹ V/m² where it is small.", "Where the asymmetry is near 1, Vzz's sign and axis say little."]}, "run_times": {"this_property": ["Our DFT code, r²SCAN single point with electric field gradients, 2 runs (12 atoms): 12 s (432 k-points) and 22 s (900 k-points) on 16 vCPUs (AMD EPYC).", "Our DFT code, r²SCAN single point (12 atoms, 432 k-points): 18 s on 16 vCPUs (AMD EPYC).", "Together these used 14 vCPU-minutes."]}}